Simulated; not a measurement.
{"series": "RuCp2* → Ru(Cp)* + (Cp)* (Cp is cyclopentadienyl, C5H5) on Ru(0001)", "what_changes": "the layer that covers the face", "about": "These values are gathered from the members' own records, and the series may have further members that aren't given here. A pair of members is compared in the methods that have both. The methods disagree on it if two put it in opposite orders, each by more than any stated margin, and it's otherwise too close to tell if one is within that margin. Signs are counted likewise. A percentage is null where the mean size is within the margin. Agreement between methods doesn't show that they're right.", "quantities": [{"quantity": "the top above the free molecule, in eV", "methods_and_checks": ["Plane-wave PAW DFT. rev-vdW-DF2 made the structures and vibrations, from starts that learned potentials proposed, and r²SCAN+rVV10, optB88-vdW and RPBE are single points on those structures. optB88-vdW is close kin to rev-vdW-DF2, so their agreement shows little. RPBE has no dispersion, so it binds large fragments too weakly, to the slab and to each other. A star marks what is adsorbed. Energies are electronic, with no zero-point energy unless they say so. PET-MAD ran with D3 dispersion. A covered cell keeps its whole layer, and no barrier to getting through that is counted. Against 15 barriers of small molecules on Ru, Rh, Ir and NiAl, derived from measurements (three are those of functionals that match molecular beams, one of them RPBE), the mean absolute error was 0.41 eV (46% of the mean size) in rev-vdW-DF2, 0.50 (55%) in r²SCAN+rVV10, 0.35 (39%) in optB88-vdW and 0.16 (18%) in RPBE. On average rev-vdW-DF2 put the 7 from the gas 0.56 eV (77%) too low, the 5 splittings on the surface 0.29 eV (31%) too low and the 3 recombinations 0.28 eV (22%) too high. In rev-vdW-DF2, 29 differences between them of over 0.2 eV (0.87 on average) were 58% off, and 86% had the right sign. So rev-vdW-DF2 missed our pass mark (0.2 eV and 25%, with differences under 50% off and 85% right in sign). RPBE met it. Trends between faces are barely tested. No measured case had a halogen, a precursor or a large ligand, or was on Mo or a silicide. That check is of clean faces. Among spectators only two values were checked, water's binding among O on Ru and CO's barrier to burning among O on Rh (with 0.44 of a layer, against the measured 0.5), and the mean absolute error was 0.18 eV (20% of the mean size) in rev-vdW-DF2, 0.33 (37%) in r²SCAN+rVV10, 0.18 (21%) in optB88-vdW and 0.27 (30%) in RPBE. These are too few for a pass."], "members": [{"member": "none", "note": "The saddle's mode hardly changes the reacting Ru–C distance, so it's mainly another motion, such as a turn, a slide or an approach to the slab.", "rev-vdW-DF2": 0.08, "r²SCAN+rVV10": -0.18, "optB88-vdW": 0.15, "RPBE": 1.78}, {"member": "(Cp)*, 2 in the cell, or 1.3 a nm² (Cp is cyclopentadienyl, C5H5)", "note": "The reactants are still whole on both sides of this saddle, so it only changes how they're bound.", "rev-vdW-DF2": 0.61, "r²SCAN+rVV10": 0.42, "optB88-vdW": 0.64, "RPBE": 2.49}, {"member": "(Cp)*, 3 in the cell, or 1.9 a nm² (Cp is cyclopentadienyl, C5H5)", "note": "The reactants are still whole on both sides of this saddle, so it only changes how they're bound. ", "rev-vdW-DF2": 0.75, "r²SCAN+rVV10": 0.56, "optB88-vdW": 0.75, "RPBE": 2.73}, {"member": "CO*, 6 in the cell, or 3.8 a nm²", "note": "The saddle's mode hardly changes the reacting Ru–C distance, so it's mainly another motion, such as a turn, a slide or an approach to the slab. Its own record lists doubts.", "rev-vdW-DF2": -0.12, "r²SCAN+rVV10": -0.42, "optB88-vdW": -0.09, "RPBE": 1.94}, {"member": "NH*, 6 in the cell, or 3.8 a nm²", "note": "The saddle's mode hardly changes the reacting Ru–C distance, so it's mainly another motion, such as a turn, a slide or an approach to the slab.", "rev-vdW-DF2": 0.7, "r²SCAN+rVV10": 0.47, "optB88-vdW": 0.74, "RPBE": 2.63}, {"member": "O*, 8 in the cell, or 5.0 a nm²", "note": "The reactants are still whole on both sides of this saddle, so it only changes how they're bound.", "rev-vdW-DF2": 0.33, "r²SCAN+rVV10": 0.15, "optB88-vdW": 0.37, "RPBE": 2.24}, {"member": "CO*, 12 in the cell, or 7.5 a nm²", "note": "The reactants are still whole on both sides of this saddle, so it only changes how they're bound. Its own record lists doubts.", "rev-vdW-DF2": -0.36, "r²SCAN+rVV10": -0.63, "optB88-vdW": -0.26, "RPBE": 2.4}, {"member": "H*, 12 in the cell, or 7.5 a nm²", "note": "The reactants are still whole on both sides of this saddle, so it only changes how they're bound. ", "rev-vdW-DF2": 0.41, "r²SCAN+rVV10": 0.16, "optB88-vdW": 0.47, "RPBE": 2.32}, {"member": "NH*, 12 in the cell, or 7.5 a nm²", "note": "The reactants are still whole on both sides of this saddle, so it only changes how they're bound. Its own record lists doubts. ", "rev-vdW-DF2": 1.12, "r²SCAN+rVV10": 0.82, "optB88-vdW": 0.87, "RPBE": 3.21}, {"member": "H*, 16 in the cell, or 10.1 a nm²", "note": "The reactants are still whole on both sides of this saddle, so it only changes how they're bound. Its own record lists doubts.", "rev-vdW-DF2": 0.49, "r²SCAN+rVV10": 0.24, "optB88-vdW": 0.55, "RPBE": 2.36}, {"member": "O*, 16 in the cell, or 10.1 a nm²", "rev-vdW-DF2": 1.2, "r²SCAN+rVV10": 0.89, "optB88-vdW": 0.79, "RPBE": 2.83}], "agreement": {"margin": 0.05, "all methods but RPBE": {"on_each_member's_sign": {"agree": 10, "disagree": 1}, "on_each_pair's_order": {"agree": 49, "disagree": 1, "too_close_to_tell": 5}}, "all methods": {"on_each_member's_sign": {"agree": 8, "disagree": 3}, "on_each_pair's_order": {"agree": 42, "disagree": 6, "too_close_to_tell": 7}}, "r²SCAN+rVV10 against rev-vdW-DF2": {"on_each_member's_sign": {"agree": 10, "disagree": 1}, "on_each_pair's_order": {"agree": 52, "disagree": 0, "too_close_to_tell": 3}, "mean_difference": -0.248, "mean_absolute_difference_as_percent_of_the_mean_size": 44.2, "mean_absolute_difference_in_changes_between_members_as_percent_of_their_mean_size": 9.6}, "optB88-vdW against rev-vdW-DF2": {"on_each_member's_sign": {"agree": 11, "disagree": 0}, "on_each_pair's_order": {"agree": 51, "disagree": 1, "too_close_to_tell": 3}, "mean_difference": -0.0209, "mean_absolute_difference_as_percent_of_the_mean_size": 17.7, "mean_absolute_difference_in_changes_between_members_as_percent_of_their_mean_size": 26.0}, "RPBE against rev-vdW-DF2": {"on_each_member's_sign": {"agree": 9, "disagree": 2}, "on_each_pair's_order": {"agree": 46, "disagree": 6, "too_close_to_tell": 3}, "mean_difference": 1.97, "mean_absolute_difference_as_percent_of_the_mean_size": 352.0, "mean_absolute_difference_in_changes_between_members_as_percent_of_their_mean_size": 50.9}}}]}